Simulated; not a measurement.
{"formula": "PaNpO6", "space_group": "I4/mmm", "property": "Bader charges", "method": {"name": "r²SCAN, with Bader's analysis of the density", "program": "our DFT code", "known_error": "In our tests on over 100 crystals, our DFT code's and VASP's mean charges of an element differed by 0.01 e in the median, and by about 0.3 e at most, in perchlorates, where our DFT code's match a calculation with all the electrons."}, "notes": ["Sites are numbered by element in the order of the structure's list, and are given only where an element's atoms differ by 0.05 e or more.", "A Bader charge is not an oxidation state: in a salt it's usually smaller, and in an alloy it also counts how the atoms share the space.", "Our own script averages the atoms' charges, and gives any maximum of the density on a bond between two like atoms of a non-metal or metalloid to those atoms.", "The values leave out spin–orbit coupling.", "The remaining notes are on the crystal's structure and ground state.", "Few compounds of Pa have been made, so a missing competing phase is likelier than usual.", "The ground state's two gaps alone don't show whether spin–orbit coupling has inverted the bands.", "Where empty 5f levels set the gap, that in r²SCAN can be far narrower than a hybrid functional's, and we haven't tested it against measurement.", "With spin–orbit coupling a gap in r²SCAN is usually too narrow, unless the bands are inverted, so it needn't be nearer the real one than the gap without."], "values": {"mean_charges_e": {"Pa": 3.05, "Np": 3.03, "O": -1.01}, "charges_of_unlike_sites_e": {"O1": -1.08, "O2": -0.98}, "mean_basin_volumes_Å3": {"Pa": 16.7, "Np": 13.6, "O": 17.6}}, "structure": {"cell": {"a": 5.95, "c": 8.374}, "sites": [["Pa", "2a", 0, 0, 0], ["Np", "2b", 0, 0, 0.5], ["O", "4e", 0, 0, 0.2358], ["O", "8h", 0.2721, 0.2721, 0]], "relaxed_in": "r²SCAN", "starting_structure": "a calculated one from the Alexandria database"}, "ground_state": {"method": "r²SCAN", "program": "our DFT code", "energy_above_hull_meV_per_atom": 91, "magnetic_order": "none"}, "notes_on_the_results": {"notes": ["The basins leave out 8% of the cell, where the density is under 0.001 electrons per bohr³."]}, "run_times": {"this_property": ["Our DFT code, r²SCAN single point with Bader charges (8 atoms, 7×7×7 k-mesh): 20 s on 4 vCPUs (Intel Xeon)."]}}